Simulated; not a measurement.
{"formula": "YZr5N4", "space_group": "C2/m", "property": "Bader charges", "method": {"name": "r²SCAN, with Bader's analysis of the density", "program": "our DFT code", "known_error": "In our tests on over 100 crystals, our DFT code's and VASP's mean charges of an element differed by 0.01 e in the median, and by about 0.3 e at most, in perchlorates, where our DFT code's match a calculation with all the electrons."}, "notes": ["Sites are numbered by element in the order of the structure's list, and are given only where an element's atoms differ by 0.05 e or more.", "A Bader charge is not an oxidation state: in a salt it's usually smaller, and in an alloy it also counts how the atoms share the space.", "Our own script averages the atoms' charges, and gives any maximum of the density on a bond between two like atoms of a non-metal or metalloid to those atoms.", "Electrons between the atoms, as in an electride, count as an atom's unless the density has a maximum there."], "values": {"mean_charges_e": {"Y": 1.77, "Zr": 1.23, "N": -1.98}, "charges_of_unlike_sites_e": {"Zr1": 1.38, "Zr2": 1.08, "Zr3": 1.3}, "mean_basin_volumes_Å3": {"Y": 12.3, "Zr": 17.3, "N": 13.2}}, "structure": {"cell": {"a": 14.073, "b": 3.321, "c": 6.696, "beta": 104.52}, "sites": [["Y", "2a", 0, 0, 0], ["Zr", "2c", 0, 0, 0.5], ["Zr", "4i", 0.3287, 0, 0.6822], ["Zr", "4i", 0.3361, 0, 0.1512], ["N", "4i", 0.1717, 0, 0.0873], ["N", "4i", 0.4947, 0, 0.734]], "relaxed_in": "r²SCAN", "starting_structure": "a calculated one from the Alexandria database"}, "ground_state": {"method": "r²SCAN", "program": "our DFT code", "energy_above_hull_meV_per_atom": 76, "magnetic_order": "none"}, "run_times": {"this_property": ["Our DFT code, r²SCAN single point with Bader charges (10 atoms, 600 k-points): 11 s on 16 vCPUs (AMD EPYC)."]}}